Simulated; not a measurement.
{"formula": "SrCu3Rh4O12", "space_group": "Im-3", "property": "orbital make-up of the electronic states", "method": {"name": "r²SCAN+U (U = 3 eV on Cu), with Löwdin's projections of the states", "program": "our DFT code", "known_error": "In our tests on eleven compounds of Cr to Ni, VASP's U, which acts on other orbitals than our DFT code's, gave the d states 1 to 9 points more of the valence edge, in one made the lowest empty state another band's, and moved the d states' centre up by up to 0.4 eV and the anion's p down by up to 0.6 in the five where those were compared, while another choice of orbitals often changes a share by 10 to 60% of itself."}, "notes": ["Our DFT code projects the states on free atoms' orbitals, made orthogonal by Löwdin's method, and our own script averages over energy, so counts and shares are approximate.", "A shell's centre is the mean energy of the middle 80% of its filled states, over all its element's atoms, and its marks are the means around their 10% and 90% points. Its count includes its share of the bonds, so a formally empty shell has one too.", "What a shell has below the lowest energy that is counted, as in the 2s bands of N, O and F, is left out, so its count can be short.", "Energies are from the Fermi level, and states are counted down to −12 eV. A shell may have gaps between its marks, so its centre is a mean and needn't be a level. Weight in a distant band can pull a mark far out, and the centre too.", "The U lowers the filled states of the shell that it acts on and raises the empty ones, so these figures depend on its size.", "Densities of states are of both spins, and are converged to about 5%, except beside narrow peaks and in dips. Those at the Fermi level are averaged over about 0.1 eV, so beside a steep edge they take in its tail.", "The rest of the states lies in shells that aren't named, such as most elements' outer s, or in no orbital, as between the atoms. Most metals' empty p shells aren't projected on, so their neighbours' counts and shares take in part of that weight.", "The empty d shell of Sr is projected on for the shares, and not for the counts.", "The d shell of Sr is wide enough to take in part of the neighbours' states, so its weight at the Fermi level can be too high.", "The remaining notes are on the crystal's structure and ground state.", "r²SCAN+U can choose the wrong magnetic order, or give one to a crystal that really has none."], "caution": "The crystal's structure or ground state is in some doubt; see the notes after the results.", "structure": {"cell": {"a": 7.462}, "sites": [["Sr", "2a", 0, 0, 0], ["Cu", "6b", 0, 0.5, 0.5], ["Rh", "8c", 0.25, 0.25, 0.25], ["O", "24g", 0, 0.1772, 0.3097]], "relaxed_in": "r²SCAN+U (U = 3 eV on Cu)", "starting_structure": "a calculated one from the Alexandria database"}, "values": {"filled_shells": {"Cu 3d": {"electrons_per_atom": 9.2, "centre_eV": -3.66, "lower_mark_eV": -6.0, "upper_mark_eV": -2.0}, "Rh 4d": {"electrons_per_atom": 7.0, "centre_eV": -3.45, "lower_mark_eV": -6.9, "upper_mark_eV": -0.5}, "O 2p": {"electrons_per_atom": 4.9, "centre_eV": -4.0, "lower_mark_eV": -6.8, "upper_mark_eV": -0.9}}, "states_at_the_fermi_level_per_eV_per_atom": 0.36, "mean_states_per_eV_per_atom_in_ranges_from_the_fermi_level": {"−1.5 to 0 eV": 0.66, "−0.3 to 0 eV": 0.58, "0 to 0.3 eV": 0.22, "0 to 1.5 eV": 0.19}, "shares_at_the_fermi_level_percent": {"O 2p": 49, "Rh 4d": 44, "Cu 3d": 3, "Sr 4d": 1, "the rest": 3}, "states_at_the_fermi_level_per_eV_per_atom_of_its_element": {"Sr 4d": 0.054, "Cu 3d": 0.072, "Rh 4d": 0.79, "O 2p": 0.29}}, "ground_state": {"method": "r²SCAN+U", "program": "our DFT code", "energy_above_hull_meV_per_atom": 17, "magnetic_order": "ferromagnetic", "kind_of_order_is_decided_in_this_method": false}, "notes_on_the_results": {"notes": ["Within 1.5 eV of the Fermi level the density of states, per eV and atom and averaged over about 0.1 eV, is highest (0.89) at −0.50 eV. It stays above half of that from −1.13 to −0.03 eV. Within 1.5 eV of the Fermi level it is lowest (0.009) at +0.90 eV.", "The remaining notes are on the crystal's structure and ground state.", "The magnetic order is undecided, since the lowest states are too close to rank with confidence.", "The Rh ions lie on a symmetry axis and, by a rough count from the net moment, may have their d level partly filled, and no run started from a Jahn–Teller distortion that alternates from ion to ion. So r²SCAN+U could have missed a gap that needs such a distortion, or an order of the orbitals or charges.", "The electrons with a U may settle in several states, and this is the lowest that a search found in this cell.", "The crystal comes out as a metal with its U, which suits insulators: a U favours moments, and an order of charges or orbitals that would open a gap can be missed.", "The ground state leaves out spin–orbit coupling, which is strong on Rh, and can change or remove the moments, and with them the order and any gap."]}, "run_times": {"this_property": ["Our DFT code, r²SCAN+U single point with density of states, 2 runs (20 atoms, 7×7×7 k-mesh, 13×13×13 k-mesh for the density of states, spin-polarised): 47 to 75 s each on 16 vCPUs.", "Of these, the runs added for the analysis of the shells (methods run: r²SCAN+U) used 13 vCPU-minutes.", "Of these, the runs added for the analysis of the Fermi level (methods run: r²SCAN+U) used 20 vCPU-minutes.", "A calculation may also rest on runs that weren't added for it."]}}